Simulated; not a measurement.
{"formula": "Cu3Te2Se", "space_group": "Imm2", "property": "orbital make-up of the electronic states", "method": {"name": "r²SCAN, with Löwdin's projections of the states", "program": "our DFT code", "known_error": "In our tests on 61 crystals, our DFT code and VASP agreed within 0.05 eV on a centre and 1 point on a share nine times in ten, but another choice of orbitals often changes a share by 10 to 60% of itself, and typically moves a centre by 0.1 eV, or by 0.3 for an early metal's d and 0.7 for a metal's p."}, "notes": ["Our DFT code projects the states on free atoms' orbitals, made orthogonal by Löwdin's method, and our own script averages over energy, so counts and shares are approximate.", "A shell's centre is the mean energy of the middle 80% of its filled states, over all its element's atoms, and its marks are the means around their 10% and 90% points. Its count includes its share of the bonds, so a formally empty shell has one too.", "Energies are from the Fermi level, and states are counted down to −12 eV, or −17 for Te 5s, Te 5p and Se 4p. A shell may have gaps between its marks, so its centre is a mean and needn't be a level. Weight in a distant band can pull a mark far out, and the centre too.", "Densities of states are of both spins, and are converged to about 5%, except beside narrow peaks and in dips. Those at the Fermi level are averaged over about 0.1 eV, so beside a steep edge they take in its tail.", "The rest of the states lies in shells that aren't named, such as most elements' outer s, or in no orbital, as between the atoms. Most metals' empty p shells aren't projected on, so their neighbours' counts and shares take in part of that weight.", "These states are calculated without spin–orbit coupling, which would split Se 4p and Te 5p."], "caution": "The crystal's structure or ground state is in some doubt; see the notes after the results.", "structure": {"cell": {"a": 3.927, "b": 11.968, "c": 5.914}, "sites": [["Cu", "2a", 0, 0, 0], ["Cu", "4d", 0, 0.343, 0.0422], ["Te", "4d", 0, 0.1641, 0.2723], ["Se", "2b", 0, 0.5, 0.2804]], "relaxed_in": "r²SCAN", "starting_structure": "a calculated one from the Alexandria database"}, "values": {"filled_shells": {"Cu 3d": {"electrons_per_atom": 9.7, "centre_eV": -2.71, "lower_mark_eV": -3.9, "upper_mark_eV": -1.4}, "Te 5s": {"electrons_per_atom": 1.8, "centre_eV": -11.35, "lower_mark_eV": -11.9, "upper_mark_eV": -7.6}, "Te 5p": {"electrons_per_atom": 4.5, "centre_eV": -2.85, "lower_mark_eV": -4.9, "upper_mark_eV": -0.4}, "Se 4p": {"electrons_per_atom": 4.8, "centre_eV": -3.26, "lower_mark_eV": -5.0, "upper_mark_eV": -0.6}}, "states_at_the_fermi_level_per_eV_per_atom": 0.71, "mean_states_per_eV_per_atom_in_ranges_from_the_fermi_level": {"−1.5 to 0 eV": 0.89, "−0.3 to 0 eV": 0.76, "0 to 0.3 eV": 0.66, "0 to 1.5 eV": 0.33}, "shares_at_the_fermi_level_percent": {"Te 5p": 50, "Cu 3d": 29, "Se 4p": 16, "Te 5s": 1, "the rest": 5}, "states_at_the_fermi_level_per_eV_per_atom_of_its_element": {"Cu 3d": 0.41, "Te 5s": 0.014, "Te 5p": 1.07, "Se 4p": 0.67}}, "ground_state": {"method": "r²SCAN", "program": "our DFT code", "energy_above_hull_meV_per_atom": 28, "magnetic_order": "none"}, "notes_on_the_results": {"notes": ["Within 1.5 eV of the Fermi level the density of states, per eV and atom and averaged over about 0.1 eV, is highest (1.02) at −1.35 eV. It stays above half of that from −2.88 to +0.42 eV, which reaches beyond those 1.5 eV. Within 1.5 eV of the Fermi level it is lowest (0.007) at the upper end of that range.", "The remaining notes are on the crystal's structure and ground state.", "Another structure of this formula, one built by analogy with a form of Cu₃Te₂S, in space group Cmcm, lies 22 meV per atom below the crystal."]}, "run_times": {"this_property": ["Our DFT code, r²SCAN single point with density of states (6 atoms, 10×10×10 k-mesh, 18×18×18 k-mesh for the density of states): 72 s on 16 vCPUs (AMD EPYC)."]}}